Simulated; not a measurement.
{"formula": "LiTlS", "space_group": "P4/nmm", "property": "point defect", "of": {"defect": "interstitial S"}, "method": {"name": "HSE06 supercell at one k-point, with the atoms held where r²SCAN+rVV10 left them after a search in PBEsol, and corrected for its size", "program": "VASP 6.6.1, with our DFT code for the band gap and the permittivities, and pydefect 0.10.1 for the correction"}, "notes": ["Charges from 0 to −2 were calculated, in a supercell of 48 atoms whose images lie 11.1 Å apart. There, at one mean-value k-point, away from Γ, VASP relaxed nine defect structures with PBEsol, and then, with r²SCAN+rVV10, the best at each charge that the defect held. A relaxation stops, often at its first step in the second functional, once it is predicted to gain under 4 meV more in the first or 8 meV in the second, and that gain is counted. One that runs out of steps may have up to 50 meV left. The size correction (after Kumagai and Oba) uses a static permittivity of 12 to 83 by axis.", "Only its likeliest places were calculated, so a lower one may have been missed. Only the nearest neighbours are listed, so longer bonds may be left out.", "The remaining notes are on the crystal's structure and ground state.", "The gap in r²SCAN+rVV10 is typically 20 to 30% too narrow, by our tests.", "With spin–orbit coupling a gap in r²SCAN+rVV10 is usually too narrow, so it needn't be nearer the real one than the gap without."], "values": {"host_band_gap_eV": 1.51, "stable_charges": [0], "further_charges_may_be_stable": true, "transition_levels": []}, "structure": {"origin_choice": 2, "cell": {"a": 3.919, "c": 8.35}, "sites": [["Li", "2a", 0.75, 0.25, 0], ["Tl", "2c", 0.25, 0.25, 0.3427], ["S", "2c", 0.25, 0.25, 0.8288]], "relaxed_in": "r²SCAN+rVV10", "starting_structure": "a calculated one, made by putting other elements into a structure from the Materials Project or the Crystallography Open Database and relaxing it with the learned potential PET-OMat"}, "ground_state": {"method": "r²SCAN+rVV10", "program": "our DFT code", "energy_above_hull_meV_per_atom": 34, "magnetic_order": "none"}, "notes_on_the_results": {"notes": ["VASP then ran HSE06 on three of the defect's structures and on the perfect cell, with the atoms held. Those are the states that were stable in r²SCAN or might become so, and the hybrid hasn't tested any other charge. The valence-band top is the perfect cell's highest level, moved by r²SCAN's step from its k-point to the true top, and the gap of 1.5 eV is HSE06's by our DFT code. These values leave out spin–orbit coupling, which narrows the ground state's gap by 0.15 eV.", "The defect is neutral at every Fermi level, with no level found in the gap. No positive state was found to be stable in the gap. No negative state was found to be stable in the gap (though the crossing (0/−2) lies only 0.03 eV inside the conduction band).", "Counting from the valence-band top, the study from r²SCAN+rVV10's energies, in the same gap, has (0/−2) at 1.45 eV.", "At a charge of 0, it has 1 S at 2.08 Å and 1 Li at 2.30 Å, and one S atom has moved 1.1 Å away from it.", "No run was made at a positive charge, since the search stops where PBEsol shows no level of the defect's own for more holes, so such a state isn't ruled out."], "on_the_method": {"known_error": "This sort of defect wasn't checked systematically, but donors' levels deeper than 0.1 eV were 0.3 eV from measured ones on average, and anion vacancies' 0.5 eV."}}, "run_times": {"this_property": ["Our DFT code, r²SCAN single point, 2 runs (6 atoms): 5 s (64 k-points) and 7 s (294 k-points) on 4 vCPUs (Intel Xeon).", "Our DFT code, r²SCAN single point with band energies, 4 runs (6 atoms): from 5 s (64 k-points, bands at 20 k-points) to 8 s (64 k-points, bands at 64 k-points) on 4 vCPUs (Intel Xeon), summing to 24 s.", "Our DFT code, HSE06 single point with band energies (6 atoms, 128 k-points, bands at 4 k-points): 35 s on 16 vCPUs (Intel Xeon).", "Our DFT code, r²SCAN DFPT Γ-point phonons, permittivity and Born charges with their ground state (6 atoms, 128 k-points, further k-points of its own for the field's response): 31 s on 16 vCPUs (Intel Xeon).", "Our DFT code, r²SCAN DFPT Γ-point phonons with their ground state (6 atoms, 432 k-points): 33 s on 16 vCPUs (Intel Xeon).", "pydefect, finite-size charge corrections, 8 runs: 2 to 4 s each on 4 vCPUs (AMD EPYC), summing to 21 s.", "Its runs, timed or not, include those on the perfect crystal, and the semilocal search for the defect's structures."]}}